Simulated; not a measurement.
{"formula": "ScAl3C3", "space_group": "P6_3/mmc", "property": "effective masses", "method": {"name": "r²SCAN without spin–orbit coupling or phonons, as the bare bands' conductivity masses, averaged over each edge's carriers at 300 K", "program": "The DFT code and BoltzTraP2 26.3.1"}, "notes": ["A carrier's mass is the harmonic mean over directions.", "The distance to the next band is the least at one k-point, among the states within 0.1 eV of the edge.", "The remaining notes are on the crystal's structure and ground state.", "In an intermetallic compound, boride, carbide or silicide of a transition metal, the gap in r²SCAN can be too wide as well as too narrow."], "caution": "Some of these results are doubtful; see the notes after them.", "structure": {"cell": {"a": 3.346, "c": 16.722}, "sites": [["Sc", "2a", 0, 0, 0], ["Al", "2c", "1/3", "2/3", 0.25], ["Al", "4f", "1/3", "2/3", 0.6295], ["C", "2d", "1/3", "2/3", 0.75], ["C", "4f", "1/3", "2/3", 0.0869]], "relaxed_in": "r²SCAN", "starting_structure": "a calculated one from the Materials Project"}, "values": {"electron_mass_mₑ": 0.4, "electron_masses_by_direction_mₑ": {"in the ab plane": 0.32, "along c": 0.81}, "electron_density_of_states_mass_mₑ": 1.1, "effective_density_of_conduction_states_at_300_K_per_cm3": 3e+19, "conduction_bottom_at": "M", "distance_to_the_next_conduction_band_eV": 0.09, "hole_mass_mₑ": 0.36, "hole_masses_by_direction_mₑ": {"in the ab plane": 1.1, "along c": 0.16}, "hole_density_of_states_mass_mₑ": 0.56, "effective_density_of_valence_states_at_300_K_per_cm3": 1e+19, "valence_top_at": "Γ", "distance_to_the_next_valence_band_eV": 0.28}, "ground_state": {"method": "r²SCAN", "program": "dft", "energy_above_hull_meV_per_atom": 0, "magnetic_order": "none"}, "notes_on_the_results": {"notes": ["The gap of these bands, 0.29 eV, is well under HSE06's with spin–orbit coupling, 0.74, so a light band's mass is probably too light.", "The remaining notes are on the crystal's structure and ground state.", "The crystal's relaxation began in space group P6_3mc with 14 atoms in the primitive cell, and ended within 0.03 Å of the higher symmetry of space group P6_3/mmc."], "on_the_method": {"known_error": "These bands' gap is far from HSE06's, which our tests don't cover, and a light band's mass can then be off by a factor of two or more."}}, "run_times": {"this_property": ["r²SCAN single point with band energies, 2 runs (14 atoms, 162 k-points): 11 s (bands at 38 k-points) and 14 s (bands at 68 k-points) on 4 vCPUs (AMD EPYC).", "r²SCAN single point with band energies, 4 runs (14 atoms, 162 k-points): from 7 s (bands at 108 k-points) to 13 s (bands at 320 k-points) on 16 vCPUs (AMD EPYC), summing to 44 s.", "BoltzTraP2, band interpolation and Boltzmann transport (14 atoms, 7 bands, 357 irreducible k-points): 39 s on 4 vCPUs (AMD EPYC).", "Together these used 16 vCPU-minutes."]}}